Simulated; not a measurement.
{"formula": "La5GeBi2", "space_group": "Pbam", "property": "a calculation that gave no result", "of": {"calculation": "the spins' linear response", "settings": {"transition": "Néel", "functional": "r2SCAN"}}, "method": {"name": "the spins' linear response, for the crystal as relaxed in r²SCAN+rVV10", "program": "dft"}, "caution": "The crystal's structure or ground state is in some doubt; see the notes after the results.", "structure": {"cell": {"a": 8.614, "b": 13.128, "c": 4.677}, "sites": [["La", "2a", 0, 0, 0], ["La", "4g", 0.1363, 0.2935, 0], ["La", "4h", 0.2049, 0.5618, 0.5], ["Ge", "2c", 0, 0.5, 0], ["Bi", "4h", 0.0864, 0.8235, 0.5]], "relaxed_in": "r²SCAN+rVV10", "starting_structure": "a calculated one from the Alexandria database"}, "ground_state": {"method": "r²SCAN+rVV10", "program": "dft", "energy_above_hull_meV_per_atom": 22, "magnetic_order": "antiferromagnetic"}, "notes_on_the_results": {"notes": ["The calculation in r²SCAN gave no ordering temperature. The response couldn't be completed, as happens where a moment dies on the finer mesh or the state is unstable, so there are no values.", "The remaining notes are on the crystal's structure and ground state.", "The crystal lies 22 meV per atom above another structure of this formula, one built by analogy with a form of Ce₅GeBi₂, in space group Pnma.", "DFT often gives a metal weak moments that the real one lacks, so this one's may not be real."]}, "run_times": {"this_calculation": ["r²SCAN single point (16 atoms, 30 k-points, spin-polarised, light settings): 2.0 min on 4 vCPUs (Intel Xeon).", "r²SCAN single point with exchange couplings, stopped by an error (16 atoms, 192 k-points, spin-polarised): 8.4 min on 32 vCPUs (Intel Xeon).", "Together these used 4.6 vCPU-hours."]}}